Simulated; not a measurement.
{"formula": "Ti5TaCo6", "space_group": "Cmmm", "property": "Bader charges", "method": {"name": "r²SCAN, with Bader's analysis of the density", "program": "our DFT code", "known_error": "In our tests on over 100 crystals, our DFT code's and VASP's mean charges of an element differed by 0.01 e in the median, and by about 0.3 e at most, in perchlorates, where our DFT code's match a calculation with all the electrons."}, "notes": ["Sites are numbered by element in the order of the structure's list, and are given only where an element's atoms differ by 0.05 e or more.", "A Bader charge is not an oxidation state: in a salt it's usually smaller, and in an alloy it also counts how the atoms share the space.", "Our own script averages the atoms' charges, and gives any maximum of the density on a bond between two like atoms of a non-metal or metalloid to those atoms.", "Electrons between the atoms, as in an electride, count as an atom's unless the density has a maximum there.", "The values leave out spin–orbit coupling.", "The remaining notes are on the crystal's structure and ground state.", "r²SCAN puts the magnetic metals Cr, Fe and Co too low in energy beside many of their compounds, so one that has been made can seem unstable, most of all where that element is among its competing phases.", "r²SCAN can give a metal moments that are too large, or that the real one lacks, and can choose the wrong order."], "structure": {"cell": {"a": 4.244, "b": 12.728, "c": 6.008}, "sites": [["Ti", "2a", 0, 0, 0], ["Ti", "4i", 0, 0.3331, 0], ["Ti", "4j", 0, 0.3324, 0.5], ["Ta", "2d", 0, 0, 0.5], ["Co", "4l", 0, 0.5, 0.2464], ["Co", "8n", 0, 0.1675, 0.248]], "relaxed_in": "r²SCAN", "starting_structure": "a calculated one from the Alexandria database"}, "values": {"mean_charges_e": {"Ti": 1.33, "Ta": 0.77, "Co": -1.24}, "charges_of_unlike_sites_e": {"Co1": -1.19, "Co2": -1.26}, "mean_basin_volumes_Å3": {"Ti": 9.9, "Ta": 15.1, "Co": 16.3}}, "ground_state": {"method": "r²SCAN", "program": "our DFT code", "energy_above_hull_meV_per_atom": 9, "magnetic_order": "ferromagnetic"}, "run_times": {"this_property": ["Our DFT code, r²SCAN single point with Bader charges (12 atoms, 576 k-points, spin-polarised): 70 s on 16 vCPUs (AMD EPYC)."]}}